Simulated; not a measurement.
{"formula": "Ba2As6O11", "space_group": "P1", "property": "surface energy and band edges", "of": {"face": "(0 1 0)", "terminations": ["AsO, with O at 0.41 Å beneath it as cut", "O, with BaO at 0.29 Å beneath it as cut"]}, "method": {"name": "r²SCAN on a slab", "program": "dft"}, "notes": ["The cut breaks 8.3 Ba–O (2.72 to 3.06 Å) and 2.1 As–O (1.86 Å) bonds per nm², for the two new faces together.", "The slab's two sides differ, so its energy and stress are their means, and any pair of numbers is in the order of the terminations.", "The slab is bare and stoichiometric. A learned potential (PET-OMat) chose its cut.", "The remaining notes are on the crystal's structure and ground state.", "The gap in r²SCAN is typically 20 to 30% too narrow, by our tests."], "caution": "Some of these results are doubtful; see the notes after them.", "values": {"mean_surface_energy_J_per_m2": null, "ionisation_energy_eV": null, "electron_affinity_eV": null}, "structure": {"cell": {"a": 5.278, "b": 7.129, "c": 9.105, "alpha": 71.04, "beta": 86.42, "gamma": 82.83}, "sites": [["Ba", "1a", 0, 0, 0], ["Ba", "1a", 0.4692, 0.6168, 0.8624], ["As", "1a", 0.0404, 0.897, 0.5439], ["As", "1a", 0.4887, 0.7026, 0.3467], ["As", "1a", 0.499, 0.1804, 0.2658], ["As", "1a", 0.507, 0.166, 0.7059], ["As", "1a", 0.969, 0.4379, 0.1805], ["As", "1a", 0.9818, 0.4286, 0.6164], ["O", "1a", 0.1142, 0.9579, 0.7], ["O", "1a", 0.2365, 0.71, 0.2395], ["O", "1a", 0.2379, 0.2655, 0.1332], ["O", "1a", 0.2361, 0.3325, 0.7545], ["O", "1a", 0.3532, 0.7672, 0.5164], ["O", "1a", 0.5249, 0.9853, 0.881], ["O", "1a", 0.597, 0.9484, 0.2354], ["O", "1a", 0.7231, 0.3052, 0.1222], ["O", "1a", 0.7378, 0.3207, 0.753], ["O", "1a", 0.9052, 0.6612, 0.6535], ["O", "1a", 0.964, 0.62, 0.0066]], "relaxed_in": "r²SCAN", "starting_structure": "a calculated one from the Alexandria database", "slab": {"atoms": 57, "thickness_A": 20.1, "surface_cell": {"a": 5.28, "b": 9.1, "gamma": 93.6}}}, "ground_state": {"method": "r²SCAN", "program": "dft", "energy_above_hull_meV_per_atom": 0, "magnetic_order": "none"}, "notes_on_the_results": {"notes": ["As cut, the slab has an electric field inside, from a polar cut or from charge that passes between its sides, and it wasn't relaxed. Another termination of this face needn't have one. Such a field tilts a slab's levels, and makes its energy depend on its thickness. So its figures are unreliable, and none is given as a value."], "on_the_method": {"known_error": "None applies, since it gives no value."}}, "run_times": {"this_property": ["The learned potential PET-OMat, first guess at the structure, which DFT may not use (19 atoms): 15 s on 4 vCPUs (AMD EPYC).", "The learned potential PET-OMat, screening and relaxations of candidate slabs, 5 runs (at most 128 atoms): from 2.8 min (1 face) to 17 min (15 faces) on 16 vCPUs, summing to 36 min.", "r²SCAN single point, 15 runs: from 14 s (38 atoms, 18 k-points) to 12 min (114 atoms, 48 k-points, cell with vacuum) on 16 vCPUs, summing to 41 min.", "r²SCAN single point, 4 runs (19 atoms): from 24 s to 40 s (both of those: 48 k-points) on 4 vCPUs, summing to 1.9 min.", "r²SCAN relaxation in a fixed cell, 3 runs (6 k-points, cell with vacuum): from 43 s (57 atoms, 9 steps) to 5.1 min (114 atoms, 13 steps) on 16 vCPUs (AMD EPYC), summing to 7.4 min.", "r²SCAN single point with band energies (114 atoms, 6 k-points, bands at 17 k-points, cell with vacuum): 3.8 min on 16 vCPUs (AMD EPYC).", "r²SCAN single point with band energies, 2 runs (19 atoms, bands at 1 k-point): 18 s (18 k-points) and 20 s (24 k-points) on 4 vCPUs (AMD EPYC).", "HSE06 single point with band energies (19 atoms, 18 k-points, bands at 3 k-points): 28 s on 16 vCPUs (AMD EPYC).", "Together these used 24 vCPU-hours.", "These runs were for 6 cuts of its faces together."]}}